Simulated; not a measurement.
{"formula": "BaGaON", "space_group": "Pca2_1", "property": "Raman spectrum", "method": {"name": "harmonic modes at Γ, from force constants, Born charges and Raman tensors by perturbation theory in r²SCAN, with Placzek's formula for a powder's areas at 532 nm and 300 K, off resonance", "program": "The DFT code, with our own scripts for the modes, their symmetries and their areas", "known_error": "In our tests on 40 insulators, half of 110 measured Raman lines were met within 1.4%, and nine in ten within 7%; the line of largest area was the one that is measured strongest in 8 of 10 crystals (whose spectra we took from memory), and no efficiency was set against a measured one."}, "notes": ["Strongest means of largest area. Widths aren't calculated, and a narrow line may stand taller.", "Only a few kinds of bond are examined in naming a mode's motion, so it may also stretch others.", "Polar modes are given at their transverse frequencies, with only the Raman area that is scattered within about 15 cm⁻¹ of those. Their longitudinal and oblique waves scatter at other frequencies, and are left out of the lines, the total and the shares.", "Stability away from Γ wasn't calculated.", "The remaining notes are on the crystal's structure and ground state.", "The gap in r²SCAN is typically 20 to 30% too narrow, by our tests."], "caution": "Some of these results are doubtful; see the notes after them.", "values": {"lines_allowed_by_symmetry": 45, "strongest_line_cm-1": 122, "strongest_line_percent_of_area": 16, "strongest_line_efficiency_1e-9_per_cm_per_sr": 89, "total_efficiency_1e-9_per_cm_per_sr": 560, "lines": [{"frequency_cm-1": 52, "symmetry": "B1", "area_percent_of_strongest": "<1", "kinetic_energy_and_motion": "Ba 67%, Ga 22%"}, {"frequency_cm-1": 56, "symmetry": "A2", "area_percent_of_strongest": 8, "kinetic_energy_and_motion": "Ba 94%"}, {"frequency_cm-1": 59, "symmetry": "A1", "area_percent_of_strongest": 35, "kinetic_energy_and_motion": "Ba 82%"}, {"frequency_cm-1": 60, "symmetry": "B1", "area_percent_of_strongest": 5, "kinetic_energy_and_motion": "O 43%, Ba 31%, Ga 15%"}, {"frequency_cm-1": 76, "symmetry": "B2", "area_percent_of_strongest": 2, "kinetic_energy_and_motion": "Ba 90%"}, {"frequency_cm-1": 78, "symmetry": "B2", "area_percent_of_strongest": 5, "kinetic_energy_and_motion": "Ba 94%"}, {"frequency_cm-1": 79, "symmetry": "A2", "area_percent_of_strongest": 2, "kinetic_energy_and_motion": "Ba 83%"}, {"frequency_cm-1": 101, "symmetry": "A1", "area_percent_of_strongest": 12, "kinetic_energy_and_motion": "Ba 44%, Ga 43%"}, {"frequency_cm-1": 102, "symmetry": "A2", "area_percent_of_strongest": "<1", "kinetic_energy_and_motion": "Ba 94%"}, {"frequency_cm-1": 108, "symmetry": "A1", "area_percent_of_strongest": 7, "kinetic_energy_and_motion": "O 38%, Ga 26%, Ba 24%"}, {"frequency_cm-1": 111, "symmetry": "B1", "area_percent_of_strongest": 3, "kinetic_energy_and_motion": "Ba 95%"}, {"frequency_cm-1": 122, "symmetry": "A1", "area_percent_of_strongest": 100, "kinetic_energy_and_motion": "Ba 64%, Ga 21%"}, {"frequency_cm-1": 155, "symmetry": "A2", "area_percent_of_strongest": 3, "kinetic_energy_and_motion": "O 79%, Ga 18%"}, {"frequency_cm-1": 157, "symmetry": "B1", "area_percent_of_strongest": 2, "kinetic_energy_and_motion": "Ba 41%, O 22%, N 19%"}, {"frequency_cm-1": 159, "symmetry": "B2", "area_percent_of_strongest": 11, "kinetic_energy_and_motion": "Ba 44%, Ga 31%, N 15%"}, {"frequency_cm-1": 163, "symmetry": "A2", "area_percent_of_strongest": 19, "kinetic_energy_and_motion": "O 45%, Ga 22%, Ba 18%"}, {"frequency_cm-1": 179, "symmetry": "B2", "area_percent_of_strongest": 3, "kinetic_energy_and_motion": "O 50%, Ga 41%"}, {"frequency_cm-1": 185, "symmetry": "A1", "area_percent_of_strongest": 87, "kinetic_energy_and_motion": "N 30%, Ga 29%, O 22%"}, {"frequency_cm-1": 214, "symmetry": "B1", "area_percent_of_strongest": 16, "kinetic_energy_and_motion": "Ga 61%, O 27%"}, {"frequency_cm-1": 217, "symmetry": "A2", "area_percent_of_strongest": 6, "kinetic_energy_and_motion": "Ga 75%"}, {"frequency_cm-1": 218, "symmetry": "A1", "area_percent_of_strongest": 39, "kinetic_energy_and_motion": "O 58%, Ga 38%"}, {"frequency_cm-1": 227, "symmetry": "B2", "area_percent_of_strongest": 21, "kinetic_energy_and_motion": "O 70%, Ga 24%"}, {"frequency_cm-1": 239, "symmetry": "B2", "area_percent_of_strongest": "<1", "kinetic_energy_and_motion": "O 51%, Ga 46%"}, {"frequency_cm-1": 241, "symmetry": "A1", "area_percent_of_strongest": 45, "kinetic_energy_and_motion": "Ga 58%, O 37%"}, {"frequency_cm-1": 245, "symmetry": "B1", "area_percent_of_strongest": 27, "kinetic_energy_and_motion": "O 75%, Ga 24%"}, {"frequency_cm-1": 249, "symmetry": "A2", "area_percent_of_strongest": 2, "kinetic_energy_and_motion": "Ga 63%, O 22%"}, {"frequency_cm-1": 281, "symmetry": "A2", "area_percent_of_strongest": "<1", "kinetic_energy_and_motion": "Ga 75%"}, {"frequency_cm-1": 283, "symmetry": "B1", "area_percent_of_strongest": 19, "kinetic_energy_and_motion": "N 58%, Ga 24%, O 18%"}, {"frequency_cm-1": 307, "symmetry": "A1", "area_percent_of_strongest": 35, "kinetic_energy_and_motion": "N 51%, O 24%, Ga 21%"}, {"frequency_cm-1": 309, "symmetry": "B2", "area_percent_of_strongest": 22, "kinetic_energy_and_motion": "Ga 71%"}, {"frequency_cm-1": 318, "symmetry": "A2", "area_percent_of_strongest": 20, "kinetic_energy_and_motion": "N 57%, O 26%, Ga 16%"}, {"frequency_cm-1": 342, "symmetry": "B1", "area_percent_of_strongest": 2, "kinetic_energy_and_motion": "Ga 81%, O 16%"}, {"frequency_cm-1": 362, "symmetry": "B2", "area_percent_of_strongest": 2, "kinetic_energy_and_motion": "N 48%, Ga 38%"}, {"frequency_cm-1": 454, "symmetry": "B2", "area_percent_of_strongest": "<1", "kinetic_energy_and_motion": "O 73%, N 23%; stretches Ga–O"}, {"frequency_cm-1": 458, "symmetry": "A2", "area_percent_of_strongest": "<1", "kinetic_energy_and_motion": "O 91%; stretches Ga–O"}, {"frequency_cm-1": 459, "symmetry": "B1", "area_percent_of_strongest": "<1", "kinetic_energy_and_motion": "O 88%; stretches Ga–O"}, {"frequency_cm-1": 505, "symmetry": "A1", "area_percent_of_strongest": 20, "kinetic_energy_and_motion": "O 88%; stretches Ga–O"}, {"frequency_cm-1": 608, "symmetry": "B1", "area_percent_of_strongest": 12, "kinetic_energy_and_motion": "N 86%; stretches Ga–N"}, {"frequency_cm-1": 611, "symmetry": "A1", "area_percent_of_strongest": 8, "kinetic_energy_and_motion": "N 87%; stretches Ga–N"}, {"frequency_cm-1": 651, "symmetry": "A1", "area_percent_of_strongest": 9, "kinetic_energy_and_motion": "N 89%; stretches Ga–N"}, {"frequency_cm-1": 662, "symmetry": "B2", "area_percent_of_strongest": 4, "kinetic_energy_and_motion": "N 92%; stretches Ga–N"}, {"frequency_cm-1": 700, "symmetry": "A2", "area_percent_of_strongest": 5, "kinetic_energy_and_motion": "N 95%; stretches Ga–N"}, {"frequency_cm-1": 738, "symmetry": "A2", "area_percent_of_strongest": "<1", "kinetic_energy_and_motion": "N 95%; stretches Ga–N"}, {"frequency_cm-1": 740, "symmetry": "B1", "area_percent_of_strongest": 10, "kinetic_energy_and_motion": "N 98%; stretches Ga–N"}, {"frequency_cm-1": 743, "symmetry": "B2", "area_percent_of_strongest": "<1", "kinetic_energy_and_motion": "N 94%; stretches Ga–N"}], "optical_modes_by_where_symmetry_allows_them": {"Raman": "12A2", "Raman and infrared": "11A1 + 11B1 + 11B2"}, "mean_electronic_permittivity": 4.68}, "structure": {"cell": {"a": 6.046, "b": 7.736, "c": 5.535}, "sites": [["Ba", "4a", 0.0428, 0.1783, 0], ["Ga", "4a", 0.0909, 0.5874, 0.0031], ["O", "4a", 0.0372, 0.8357, 0.0093], ["N", "4a", 0.1438, 0.5227, 0.6744]], "relaxed_in": "r²SCAN", "starting_structure": "a calculated one from the Open Quantum Materials Database"}, "ground_state": {"method": "r²SCAN", "program": "dft", "energy_above_hull_meV_per_atom": 68, "magnetic_order": "none"}, "notes_on_the_results": {"notes": ["The line at 185 cm⁻¹ is 87% as strong as the strongest, so a small error could make them change places.", "In the vibration at 122 cm⁻¹, with the largest move of an atom taken as 0.1 Å, the first-order changes of length include +0.01 to +0.03 Å for Ga–N (1.91 to 1.93 Å long, and changing most at 1.93), −0.02 Å for Ga–O (1.95 Å long), −0.07 to +0.10 Å for Ba–O (2.65 to 3.06 Å long, and changing most at 2.65) and −0.11 to 0.00 Å for Ba–N (2.75 to 3.27 Å long, and changing most at 3.27).", "With a least direct gap of only 2.27 eV in r²SCAN, the Raman strengths are rough, and in our test a gap of 1.2 eV gave ZnO the wrong strongest line. They grow fast as a gap narrows, so any error in the gap shows in them, and a laser of 2.33 eV that is near the real gap, or above it, gives other strengths, by resonance."]}, "run_times": {"this_property": ["r²SCAN DFPT Γ-point phonons, permittivity and Born charges with their ground state (16 atoms, 72 k-points, further k-points of its own for the field's response): 2.2 min on 16 vCPUs (Intel Xeon).", "r²SCAN DFPT Raman tensors and χ⁽²⁾ with their ground state (16 atoms, 48 k-points, 210-point k-mesh for the density and further k-points of its own for the field's response): 2.5 min on 16 vCPUs (Intel Xeon).", "Together these used 76 vCPU-minutes."]}}